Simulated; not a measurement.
{"property": "capture of carriers at a defect's level", "host": "bixbyite In₂O₃", "formula": "In2O3", "space_group": "Ia-3", "defect": "Cu on a site of In", "symbol": "Cu_In", "level": "(0/-1)", "lies_on": "site 2 of In's 2 kinds (6 O at a mean 2.19 Å in the crystal)", "method": "Every value is calculated by DFT, and not measured, in our plane-wave PAW DFT code. Each is under its method's name: the screened hybrid HSE06; DD-r²SCAN, which is r²SCAN with a share of 1/ε∞ = 0.232 of unscreened exact exchange; the middle-range hybrid HISS; or plain r²SCAN, whose gap is too narrow. The cell has 160 sites, on r²SCAN's lattice, with one mean-value k-point and smooth cutoffs centred on 510 eV (HSE06 and HISS) and 540 eV (DD-r²SCAN and r²SCAN). Each charge's start came from a search of many sites, shapes and spins in r²SCAN and HSE06. HSE06 relaxed those starts. To find two states that a downhill path joins, one charge's structure is then given the other charge and relaxed. Each method relaxed both states at those spins, and followed each along the line through the minima, with closed shells kept unpolarised. Lower electronic states were searched for at both minima's structures, and not at the other points. The points take a looser SCF tolerance than the default, which moved a test's energy by under 0.2 meV. Where the carrier leaves its orbital on the defect, the difference of the two curves is extended as a straight line. Levels have Kumagai and Oba's correction (Phys. Rev. B 89, 195205), and count from that method's own band edges. The ions beyond the cell are added, as a second vibration that a point charge displaces, to the relaxation energies, Huang–Rhys factors, light, barriers and cross-sections. Cross-sections follow Alkauskas, Yan and Van de Walle (Phys. Rev. B 90, 075202), on each method's anharmonic curves. All take HSE06's electron–phonon coupling with the bands within 26 meV of the edge, uncorrected for the cell's charge, and a point charge's Sommerfeld factor at HSE06's harmonic mean mass. That analysis is by our own code. There is no spin–orbit coupling, dispersion term, vibrational entropy or narrowing of the gap by vibrations.", "lab_check": {"result": "This kind missed most of the marks that were set before it was compared with measurements. Only its levels passed. The figures are HSE06's, mostly for Si, Ge and GaN, and no gate oxide or silicon nitride was checked.", "levels": "Passed in HSE06 and DD-r²SCAN, and missed in the other two. 55 of 57 were found, and missed by 0.13 eV on average (10% of the gap), and by up to 0.67. DD-r²SCAN's missed by 0.13, HISS's by 0.18 and r²SCAN's by 0.28. Differences within a host missed by 0.14 eV, which is 90% of their mean size, though those over 0.2 eV had the right sign in 93% of pairs. The only three in oxides (Ga₂O₃ and ZnO) were all about 0.4 eV too shallow (34 to 71% of their depth). HSE06's gaps of GaN and AlN are 8% too narrow, and the other hybrids' 5 to 16% too wide. Oxides' gaps may be further off.", "relaxation_energies": "Missed. 20 were too large by 0.17 eV on average (53% of the measured mean), as an offset and not a factor, and the other hybrids' were larger still. In GaN about 0.07 eV of that comes from how the measured ones are defined. Changes within a host were good to 28%, and those over 0.1 eV had the right sign in 96% of pairs. Ten phonon energies were 37% too low, largely as they leave out the ions beyond the cell.", "light": "Missed. All 16 energies were too low, by 0.45 eV on average (17%; DD-r²SCAN's missed by 12% and HISS's by 11%) and by up to 1.3 in ZnO, though changes over 0.2 eV within a host all had the right sign. Ten widths in GaN were within 11% on average, but their order was unreliable.", "cross_sections": "Missed badly. 30 of 44 got a value. The 16 that release under three times their relaxation energy were off by a median factor of 10, and by up to 10⁵. The other 14 were off by a median factor of about 6,000, and by up to 10¹⁰ or more, nearly all too low, as were all 7 at attractive centres.", "barriers": "Missed. The cross-sections' own had a value for only 11, which missed by 0.02 eV on average, or as much as their size. Of the 16 classical barriers on the curves, 8 were under 0.1 eV, and the rest were 0.12 to 2.3 eV. So a high barrier or a small cross-section here doesn't show that the real capture is slow."}, "known_error": "A random sample, of 69 levels of 25 defects, was repeated in HSE06 in a cell about twice as large, at one k-point. In gaps over 2 eV the levels moved by 0.3% of the gap on average, the relaxation energies by 1.5% of their mean and the barriers by 5% of theirs. In narrower gaps those were 1.3%, 7% and 27%, the last mostly in a few cases. Cross-sections typically moved under twofold, but at worst by over 10⁵ (in Ge). By the later, fuller set of those repeats, about one in nine distances between the minima, and one in seven Huang–Rhys factors, moved by 10% or more. Searching 26 crossings in all coordinates changed their barriers by about 20% of their mean, and lowered 5 by over 0.1 eV. In a small cell, VASP's HSE06 repeated 172 sums of the two relaxation energies to 0.3% of their mean in the wider gaps, and to 0.5% in the narrower. In one more it ended in another electronic state, and was 55% higher. A barrier that rests on an extended curve is rough. Searching 47 defects again, with three times the random moves, found a state that was over 0.1 eV lower at 5 of their 154 stable charges (3%), all in oxides.", "definitions": "Q is the mass-weighted distance along the straight line from the higher charge's minimum (x = 0) to the lower's (x = 1). A charge's relaxation energy is its energy at the other's structure above its own minimum. Its phonon energy is from the cell's curvature along Q about that minimum, and its Huang–Rhys factor counts the phonons in its relaxation. A barrier on the curves is the least classical energy at which the two states meet, with the carrier at its band's edge. Tunnelling or a crossing off the line can make a real activation energy far lower, and a repulsive centre's field adds to it. Marcus's is (released − λ)²/4λ, for the mean relaxation energy λ, where the two are within twofold. A capture is inverted if it releases more than the final charge's relaxation energy. Light's energies are vertical ones, between the level and that band's edge. They're given where they lie in the gap and both charges keep the carrier on the defect, and don't show that it glows. A width is at half height, for a Gaussian. It takes one vibration along the line for all those in the cell, and so is narrower than they would give wherever soft and stiff ones both take part. A cross-section is for direct capture by many phonons alone, into one final structure, and is the coefficient over √(3kT/m), with the density-of-states mass. It leaves out capture through excited or hydrogen-like states, other vibrations, Auger capture and light, so a real one can be far larger. The carrier is taken to be in its band, though many oxides trap holes by themselves. A host's atom between the sites, with an empty site beside it, has sometimes just swung aside by about 1 Å, with its bonds whole. A small v is a vacancy.", "notes_with_values_in_HSE06_unless_they_name_another_method": ["In this host HSE06 traps a hole with no defect, about 0.12 eV from its band's edge. So a defect binds one only by as much as its level is deeper than that.", "Some of these results are doubtful; see the notes after them."], "band_gap_eV": {"HSE06": 2.6, "DD-r²SCAN": 3.52, "HISS": 3.55, "r²SCAN": 1.67}, "level_above_valence_band_eV": {"HSE06": 1.41, "DD-r²SCAN": 1.84, "HISS": 1.43, "r²SCAN": 1.36}, "distance_between_the_minima_u½Å": {"HSE06": 2.37, "DD-r²SCAN": 2.44, "HISS": 2.55, "r²SCAN": 2.28}, "longest_move_of_an_atom_Å": {"HSE06": 0.26, "DD-r²SCAN": 0.27, "HISS": 0.28, "r²SCAN": 0.25}, "part_of_each_relaxation_energy_from_ions_beyond_the_cell_eV": 0.22, "states": [{"charge": 0, "net_spin_μB": 2, "structure_in_HSE06": "One Cu lies on a 6-fold site of In, with 6 O at 2.04 to 2.12 Å.", "relaxation_energy_eV": {"HSE06": 0.86, "DD-r²SCAN": 0.94, "HISS": 0.96, "r²SCAN": 0.77}, "phonon_energy_meV": {"HSE06": 35, "DD-r²SCAN": 36, "HISS": 36, "r²SCAN": 33}, "Huang_Rhys_factor": {"HSE06": 21.0, "DD-r²SCAN": 23.0, "HISS": 24.0, "r²SCAN": 19.0}}, {"charge": -1, "net_spin_μB": 1, "structure_in_HSE06": "One Cu lies on a 6-fold site of In, with 6 O at 1.99 to 2.43 Å.", "relaxation_energy_eV": {"HSE06": 0.98, "DD-r²SCAN": 1.06, "HISS": 1.13, "r²SCAN": 0.82}, "phonon_energy_meV": {"HSE06": 31, "DD-r²SCAN": 32, "HISS": 31, "r²SCAN": 30}, "Huang_Rhys_factor": {"HSE06": 28.0, "DD-r²SCAN": 30.0, "HISS": 32.0, "r²SCAN": 23.0}}], "electron_capture": {"reaction": "Cu_In(0) + e⁻ → Cu_In(-1)", "centre": "neutral", "energy_released_eV": {"HSE06": 1.2, "DD-r²SCAN": 1.68, "HISS": 2.11, "r²SCAN": 0.31}, "barrier_rests_on_an_extended_curve_in": "HSE06 and DD-r²SCAN", "barrier_on_the_curves_eV": {"HSE06": 0.01, "DD-r²SCAN": 0.09, "r²SCAN": 0.08}, "Marcus's_barrier_eV": {"HSE06": 0.02, "DD-r²SCAN": 0.12, "HISS": 0.28, "r²SCAN": 0.07}, "emitted_light_eV": {"HSE06": 0.22, "DD-r²SCAN": 0.62, "HISS": 0.99}, "its_width_at_0_K_eV": {"HISS": 0.53}, "absorbed_light_that_frees_the_carrier_eV": {"HSE06": 2.06, "DD-r²SCAN": 2.62, "HISS": 3.07, "r²SCAN": 1.08}, "doubts_on_the_cross_section": "The coupling along the line is very weak, as it is where symmetry forbids it, so other vibrations, or a band just past the edge, may carry the capture.", "direct_multiphonon_cross_section_at_300_K_cm²": {"HSE06": 5.8e-17, "DD-r²SCAN": 7.9e-18, "HISS": 4.3e-19, "r²SCAN": 2.8e-18}, "its_range_among_the_hybrids_in_decades": 2.1, "in_HSE06": {"coupling_eV_per_u½Å": 0.0032, "coupling_taken_at": "Cu_In(-1)", "Sommerfeld_factor_at_300_K": 1.0, "coefficient_at_300_K_cm³_per_s": 1.5e-09, "cross_section_cm²": {"150 K": 8.1e-17, "450 K": 4.6e-17}, "its_activation_energy_near_300_K_eV": -0.01}}, "hole_capture": {"reaction": "Cu_In(-1) + h⁺ → Cu_In(0)", "centre": "attractive", "energy_released_eV": {"HSE06": 1.41, "DD-r²SCAN": 1.84, "HISS": 1.43, "r²SCAN": 1.36}, "barrier_rests_on_an_extended_curve_in": "DD-r²SCAN, HISS and r²SCAN", "barrier_on_the_curves_eV": {"HISS": 0.08}, "Marcus's_barrier_eV": {"HSE06": 0.06, "DD-r²SCAN": 0.17, "HISS": 0.04, "r²SCAN": 0.1}, "emitted_light_eV": {"HSE06": 0.55, "DD-r²SCAN": 0.9, "HISS": 0.48, "r²SCAN": 0.59}, "its_width_at_0_K_eV": {"HSE06": 0.41, "DD-r²SCAN": 0.42, "r²SCAN": 0.39}, "absorbed_light_that_frees_the_carrier_eV": {"HSE06": 2.39, "DD-r²SCAN": 2.9, "HISS": 2.56}, "doubts_on_the_cross_section": "An attractive centre often captures much faster through its hydrogen-like states. A value over 8.5e-15 cm² passes what s-wave scattering allows at 300 K, so it only shows that the capture is very fast.", "direct_multiphonon_cross_section_at_300_K_cm²": {"HSE06": 7.2e-15, "DD-r²SCAN": 9.4e-17, "HISS": 2e-14, "r²SCAN": 4.9e-15}, "its_range_among_the_hybrids_in_decades": 2.3, "in_HSE06": {"coupling_eV_per_u½Å": 0.0096, "coupling_taken_at": "Cu_In(0)", "Sommerfeld_factor_at_300_K": 33.0, "coefficient_at_300_K_cm³_per_s": 3.8e-08, "cross_section_cm²": {"150 K": 7e-15, "450 K": 8.9e-15}, "its_activation_energy_near_300_K_eV": 0.01}}, "agreement_between_methods": {"the_level_lies": {"in the gap's upper half": "HSE06, DD-r²SCAN and r²SCAN", "in the gap's lower half": "HISS"}, "the_lower_barrier_on_the_curves_is": {"the electron's": "HSE06, DD-r²SCAN and r²SCAN", "the hole's": "HISS"}, "the_electron's_capture_is": {"inverted": "HSE06, DD-r²SCAN and HISS", "not inverted": "r²SCAN"}, "the_hole's_capture_is": {"inverted": "HSE06, DD-r²SCAN, HISS and r²SCAN"}, "range_of_λ_among_the_hybrids_as_percent_of_its_mean": 12}, "atoms_in_HSE06": {"orbital_that_takes_the_carrier": "By Löwdin's projections at x = 0.5 and one k-point, which can make like atoms differ, it has 42% on Cu1 (mostly d), 16% on O6 (mostly p), 16% on O5 (mostly p), 6% on O4 (mostly p) and 6% on O3 (mostly p), and 1% on the half of the atoms that is furthest from the defect.", "bonds_and_near_distances_that_change_most_Å_from_0_to_-1": ["O5–Cu1 2.115 → 2.427", "O6–Cu1 2.115 → 2.424", "O4–Cu1 2.075 → 2.175", "O3–Cu1 2.074 → 2.171", "O5–In2 2.200 → 2.106", "In1–O6 2.200 → 2.106"], "columns": "atom | place at x = 0, in Å from the defect's middle | move to x = 1, in Å | moments at x = 0 and 1, in μB | Bader charges likewise", "nearest_atoms": ["Cu1 | 0.00 0.00 0.00 | 0.00 -0.17 0.00 | 1.01 0.76 | 1.46 1.27", "O1 | -1.05 -1.48 -0.92 | -0.02 -0.07 -0.01 | 0.14 0.06 | -1.24 -1.28", "O2 | 1.05 -1.48 0.92 | 0.02 -0.08 0.01 | 0.14 0.06 | -1.24 -1.28", "O3 | 1.12 1.16 1.31 | 0.01 -0.03 0.02 | 0.16 0.05 | -1.23 -1.29", "O4 | -1.12 1.16 -1.31 | -0.01 -0.03 -0.02 | 0.16 0.05 | -1.22 -1.29", "O5 | 1.52 0.67 -1.31 | 0.17 0.15 -0.12 | 0.14 0.00 | -1.23 -1.30", "O6 | -1.52 0.67 1.31 | -0.17 0.15 0.12 | 0.14 0.00 | -1.23 -1.30", "In1 | -2.52 2.14 0.03 | 0.02 0.00 -0.01 | 0.00 0.00 | 1.98 1.98", "In2 | 2.52 2.14 -0.03 | -0.02 0.00 0.01 | 0.00 0.00 | 1.98 1.98"]}, "curves_in_HSE06": {"columns": "x | Q in u½Å | the cell's energy in eV above its own minimum, of Cu_In(0) | of Cu_In(-1). Brackets mark a point that the curve leaves out, as one charge's electrons are changing their state there or before it, and a dash one that wasn't obtained.", "points": ["-1.46 | -3.46 | 2.639 | –", "-1.13 | -2.67 | 1.437 | –", "-0.79 | -1.87 | 0.636 | –", "-0.43 | -1.02 | 0.173 | (1.570)", "0.00 | 0.00 | 0.000 | 0.756", "0.25 | 0.59 | 0.048 | 0.408", "0.50 | 1.18 | 0.182 | 0.174", "0.75 | 1.78 | 0.384 | 0.042", "1.00 | 2.37 | 0.638 | 0.000", "1.45 | 3.44 | 1.181 | 0.124", "2.01 | 4.76 | (1.750) | 0.572", "2.62 | 6.20 | – | 1.372", "3.29 | 7.81 | – | 2.581"]}, "host_crystal": {"primitive_cell_Å": ["5.0785 5.0785 5.0785", "5.0785 -5.0785 -5.0785", "-5.0785 5.0785 -5.0785"], "supercell_matrix": [[-1, 1, 0], [-1, -1, -2], [-1, -2, -1]], "nearest_image_Å": 14.4, "means_over_directions_in_r²SCAN": {"optical_permittivity": 4.31, "static_permittivity": 10.5, "mean_longitudinal_optical_phonon_meV": 70}, "masses_of_one_band_and_valley_in_HSE06": {"electron": {"density_of_states": 0.22, "harmonic_mean": 0.22}, "hole": {"density_of_states": 5.0, "harmonic_mean": 4.4}}}, "notes_on_the_results": {"notes_with_values_in_HSE06_unless_they_name_another_method": ["This Cu_In(0) lies 0.21 eV above the lowest that was found at that charge, which lies on site 1 of In's 2 kinds (6 O at a mean 2.18 Å in the crystal). The level between the two charges' lowest states, which needs a change of site, is at 1.62 eV from the valence band's edge."]}, "run_times": ["HSE06 relaxation and search for lower electronic states in our DFT code, 4 runs (160 atoms): 25 to 41 s each on one H200.", "HSE06 in our DFT code: both charges' relaxations, the points of both curves, and the searches for lower electronic states (160 atoms): 247 s on one H200.", "HSE06 relaxation of the perfect supercell, and band edges in the primitive cell, in our DFT code (160 atoms): 18 s on one H200.", "HSE06 electron–phonon couplings with the band edges in our DFT code (160 atoms): 270 s on one H200.", "DD-r²SCAN in our DFT code: both charges' relaxations, the points of both curves, and the searches for lower electronic states (160 atoms): 310 s on one H200.", "DD-r²SCAN relaxation of the perfect supercell, and band edges in the primitive cell, in our DFT code (160 atoms): 17 s on one H100.", "HISS in our DFT code: both charges' relaxations, the points of both curves, and the searches for lower electronic states (160 atoms): 307 s on one H200.", "HISS relaxation of the perfect supercell, and band edges in the primitive cell, in our DFT code (160 atoms): 38 s on one H200.", "r²SCAN in our DFT code: both charges' relaxations, the points of both curves, and the searches for lower electronic states (160 atoms): 816 s on 32 vCPUs (AMD EPYC).", "r²SCAN relaxation of the perfect supercell, and band edges in the primitive cell, in our DFT code (160 atoms): 28 s on 32 vCPUs (AMD EPYC)."]}